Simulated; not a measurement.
{"formula": "Ga3AlAs4", "space_group": "P-43m", "property": "Bader charges", "method": {"name": "r²SCAN, with Bader's analysis of the density", "program": "our DFT code", "known_error": "In our tests on over 100 crystals, our DFT code's and VASP's mean charges of an element differed by 0.01 e in the median, and by about 0.3 e at most, in perchlorates, where our DFT code's match a calculation with all the electrons."}, "notes": ["A Bader charge is not an oxidation state: in a salt it's usually smaller, and in an alloy it also counts how the atoms share the space.", "Our own script averages the atoms' charges, and gives any maximum of the density on a bond between two like atoms of a non-metal or metalloid to those atoms.", "The remaining notes are on the crystal's structure and ground state.", "The gap in r²SCAN is typically 20 to 30% too narrow, by our tests."], "structure": {"cell": {"a": 5.671}, "sites": [["Ga", "3c", 0, 0.5, 0.5], ["Al", "1a", 0, 0, 0], ["As", "4e", 0.2498, 0.2498, 0.2498]], "relaxed_in": "r²SCAN", "starting_structure": "an ordered model of a disordered alloy, made by putting other elements into a structure from the Materials Project or the Crystallography Open Database and relaxing it with the learned potential PET-OMat"}, "values": {"mean_charges_e": {"Ga": 0.77, "Al": 2.08, "As": -1.1}, "mean_basin_volumes_Å3": {"Ga": 16.6, "Al": 7.4, "As": 31.3}}, "ground_state": {"method": "r²SCAN", "program": "our DFT code", "energy_above_hull_meV_per_atom": 3, "magnetic_order": "none"}, "run_times": {"this_property": ["Our DFT code, r²SCAN single point with Bader charges (8 atoms, 256 k-points): 13 s on 4 vCPUs (AMD EPYC)."]}}